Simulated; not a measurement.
{"formula": "YTa2Fe2", "space_group": "I4/mmm", "property": "Bader charges", "method": {"name": "r²SCAN, with Bader's analysis of the density", "program": "our DFT code", "known_error": "In our tests on over 100 crystals, our DFT code's and VASP's mean charges of an element differed by 0.01 e in the median, and by about 0.3 e at most, in perchlorates, where our DFT code's match a calculation with all the electrons."}, "notes": ["A Bader charge is not an oxidation state: in a salt it's usually smaller, and in an alloy it also counts how the atoms share the space.", "Our own script averages the atoms' charges, and gives any maximum of the density on a bond between two like atoms of a non-metal or metalloid to those atoms.", "Electrons between the atoms, as in an electride, count as an atom's unless the density has a maximum there.", "The values leave out spin–orbit coupling.", "The remaining notes are on the crystal's structure and ground state.", "r²SCAN puts the magnetic metals Cr, Fe and Co too low in energy beside many of their compounds, so one that has been made can seem unstable, most of all where that element is among its competing phases.", "r²SCAN can give a metal moments that are too large, or that the real one lacks, and can choose the wrong order."], "values": {"mean_charges_e": {"Y": 1.66, "Ta": 0.49, "Fe": -1.32}, "mean_basin_volumes_Å3": {"Y": 15.3, "Ta": 18.1, "Fe": 19.0}}, "structure": {"cell": {"a": 4.229, "c": 10.011}, "sites": [["Y", "2a", 0, 0, 0], ["Ta", "4d", 0, 0.5, 0.25], ["Fe", "4e", 0, 0, 0.3878]], "relaxed_in": "r²SCAN", "starting_structure": "a calculated one from the Alexandria database"}, "ground_state": {"method": "r²SCAN", "program": "our DFT code", "energy_above_hull_meV_per_atom": 196, "magnetic_order": "antiferromagnetic"}, "run_times": {"this_property": ["Our DFT code, r²SCAN single point with Bader charges (5 atoms, 972 k-points, spin-polarised): 82 s on 4 vCPUs (AMD EPYC)."]}}